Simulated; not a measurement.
{"formula": "Ta2O5", "space_group": "C2/c", "property": "a dopant's or impurity's charge states, levels and formation energy", "of": {"defect": "K on Ta's site"}, "series": ["Guests on Ta's site in Ta2O5 (C2/c)", "K on Ta's site in different crystals"], "results": {"r²SCAN": {"method": {"name": "r²SCAN supercell at one k-point, searched from several starting structures in PBEsol, corrected for its size, and set against HSE06's band edges", "program": "VASP 6.6.1 for the supercells and the alignment of the band edges, and our DFT code for the host's permittivities, gap in HSE06 and competing phases, with our own scripts for the search, the relaxations and the size correction", "known_error": "As it's run here, against 16 measured levels of s and p elements on a site (12 in Si or Ge), this method was 0.09 eV off on average, or 7% of the gap (34% at worst), where guessing mid-gap is 31% off. That passed our mark. It gave no value for 2 more. The tests of the method as it's run here weren't blind: the calculation, and our rules for which values count, were refined after results on those cases had been seen, though nothing was fitted to them. Formation energies were checked only for 8 interstitial 3d metals in Si, and were 0.43 eV (16%) from measured ones on average, and mostly too low.", "formation_energies": "They are VASP's, all lowered by 0.01 eV, which is our DFT code's difference from it on single points at a charge of −4, each with its own elements. That is because VASP's PAW files here are lighter. At a charge of +4 the shifted energy still lies about 0.24 eV above our DFT code's."}, "values": {"host_band_gap_in_HSE06_eV": 4.74, "stable_charges": null, "transition_levels": [{"charges": "+4/+2", "above_valence_band_eV": null, "below_conduction_band_eV": null}, {"charges": "+2/+1", "above_valence_band_eV": null, "below_conduction_band_eV": null}, {"charges": "+1/-1", "above_valence_band_eV": 1.56, "below_conduction_band_eV": 3.18}, {"charges": "-1/-2", "above_valence_band_eV": null, "below_conduction_band_eV": null}, {"charges": "-2/-4", "above_valence_band_eV": null, "below_conduction_band_eV": null}], "formation_energy_with_fermi_level_at_valence_band_top_eV": {"+4": 2.71, "+3": 4.18, "+2": null, "+1": 5.43, "0": 7.15, "-1": 8.55, "-2": null, "-3": 13.58, "-4": 15.22}, "formation_energy_with_fermi_level_in_mid_gap_eV": null, "growth_for_these_energies": {"favours_the_defect": "most", "chemical_potentials_from_elements_at_0_K_eV": {"K": -3.67, "Ta": -8.07}, "in_equilibrium_with": ["O₂ gas at 1000 K and 1 bar", "solid KTa₅O₁₃ from the Materials Project"]}, "unpaired_electrons": {"+4": null, "+2": 0, "+1": 1, "-1": 1, "-2": 0, "-4": 0}}, "bader_charges": {"method": "Bader's partition of r²SCAN's density in our DFT code, on VASP's structures and spins, in units of e. They are usually much smaller than formal charges.", "by_the_cell's_charge": {"+4": {"guest": 0.87, "atom_that_it_replaces": 3.05, "nearest_neighbours": [{"element": "O", "count": 8, "mean_charge": -0.8, "in_the_perfect_crystal": -1.24}]}, "+1": {"guest": 0.86, "atom_that_it_replaces": 3.05, "nearest_neighbours": [{"element": "Ta", "count": 1, "mean_charge": 2.96, "in_the_perfect_crystal": 3.05}, {"element": "O", "count": 8, "mean_charge": -0.86, "in_the_perfect_crystal": -1.22}]}, "−1": {"guest": 0.85, "atom_that_it_replaces": 3.05, "nearest_neighbours": [{"element": "O", "count": 8, "mean_charge": -1.0, "in_the_perfect_crystal": -1.23}]}, "−4": {"guest": 0.82, "atom_that_it_replaces": 3.05, "nearest_neighbours": [{"element": "O", "count": 6, "mean_charge": -1.15, "in_the_perfect_crystal": -1.23}]}}}, "second_code": {"method": "Our DFT code repeated the stable states in r²SCAN as single points on VASP's structures and spins, with its own PAW files and its own energies of the elements. It then searched each for a lower electronic state, with the spin free and the atoms held. The structures, the band edges, any change in a larger supercell and any hydrogen-like estimate are taken from the first calculation, so those aren't checked.", "levels_above_valence_band": {"(+1/−1)": {"VASP_eV": 1.56, "dft_eV": 1.57, "difference_as_percent_of_the_gap": 0.2}}, "search_by_charge": {"+4": "It found no state more than 0.05 eV lower.", "+1": "It found no state more than 0.05 eV lower.", "−1": "It found no state more than 0.05 eV lower.", "−4": "It found no state more than 0.05 eV lower."}}}, "HSE06": {"method": {"name": "HSE06 supercell at one k-point, with the atoms relaxed from where r²SCAN left them after a search in PBEsol, and corrected for its size", "program": "Our DFT code, after the semilocal runs in VASP 6.6.1, with our own scripts for the search, the relaxations and the size correction", "known_error": "As it's run here, against 18 measured levels of s and p elements on a site (13 in Si or Ge), this method was 0.08 eV off on average, or 9% of the gap (36% at worst), and mostly too high, where guessing mid-gap is 32% off. That passed our mark. The tests of the method as it's run here weren't blind: the calculation, and our rules for which values count, were refined after results on those cases had been seen, though nothing was fitted to them."}, "values": {"host_band_gap_eV": 4.75, "stable_charges": null, "transition_levels": [{"charges": "+4/+1", "above_valence_band_eV": null, "below_conduction_band_eV": null}, {"charges": "+1/-1", "above_valence_band_eV": 1.67, "below_conduction_band_eV": 3.08}, {"charges": "-1/-4", "above_valence_band_eV": null, "below_conduction_band_eV": null}]}}, "DD-RSH-CAM": {"method": {"name": "DD-RSH-CAM supercell at one k-point, with the atoms relaxed from where r²SCAN left them after a search in PBEsol, and corrected for its size", "program": "Our DFT code, after the semilocal runs in VASP 6.6.1, with our own scripts for the search, the relaxations and the size correction", "known_error": "As it's run here, against 16 measured levels of s and p elements on a site (13 in Si or Ge), this method was 0.10 eV off on average, or 10% of the gap (42% at worst), and mostly too high, where guessing mid-gap is 31% off. That passed our mark. It gave no value for 2 more. The tests of the method as it's run here weren't blind: the calculation, and our rules for which values count, were refined after results on those cases had been seen, though nothing was fitted to them."}, "values": {"host_band_gap_eV": 5.64, "stable_charges": null, "transition_levels": [{"charges": "+4/+1", "above_valence_band_eV": null, "below_conduction_band_eV": null}, {"charges": "+1/-1", "above_valence_band_eV": 2.31, "below_conduction_band_eV": 3.33}, {"charges": "-1/-4", "above_valence_band_eV": null, "below_conduction_band_eV": null}]}}}, "agreement": "This defect has no settled list of stable charges in r²SCAN, HSE06 or DD-RSH-CAM, so the functionals aren't compared on those, or on whether it has donor or acceptor levels. The one level that can be compared is (+1/−1): r²SCAN, HSE06 and DD-RSH-CAM put it 33%, 35% and 41% of the way up their gaps, and differ by 8% of the gap. Levels that aren't settled in r²SCAN, HSE06 and DD-RSH-CAM are left out of this comparison, and may differ more. These results aren't independent: the hybrids start from r²SCAN's structures and spins, or from each other's, and try no other charge, and r²SCAN takes HSE06's band edges.", "explaining_quantities": {"about": "These are for the first supercell, and the charges that came out stable, except those whose energy is only an estimate. Each functional relaxes from the last one's structure, and stops once it's predicted to gain under 8 meV more (16 in r²SCAN, after its first step), so distances may be a few hundredths of an Å off its own minimum, or still the last one's. One k-point can split bonds that should be equal, by as much as 6% for a soft centre in a narrow gap, and so a splitting of that size doesn't show a real distortion. A guest's move off its site may be false too. Orbitals are Kohn–Sham ones at the supercell's one k-point, which misses the band edges, and count from that functional's own valence-band top with no correction for the cell's charge, so they aren't transition levels. The nearest atoms needn't all be bonded.", "host_band_edges_on_r²SCAN's_structure_with_the_mean_potentials_aligned": {"r²SCAN": {"valence_band_top_eV": 0.0, "conduction_band_bottom_eV": 3.63}, "HSE06": {"valence_band_top_eV": -0.72, "conduction_band_bottom_eV": 4.02}}, "host_static_permittivity_in_r²SCAN_principal_values": [20.1, 29.1, 47.3], "r²SCAN": {"moments_and_shares": "within VASP's atomic spheres", "nearest_atoms_of_the_replaced_atom_Å": {"O": [1.84, 1.91, 1.99, 1.99, 2.13, 2.16]}, "by_charge": {"+4": {"is_settled": false, "nearest_atoms_Å": {"O": [2.51, 2.52, 2.58, 2.62, 2.64, 2.78, 2.79, 2.97]}, "guest_off_its_site_Å": 0.98, "largest_move_of_a_host_atom_Å": 1.94, "the_cell's_moment_μB": 2, "moment_on_the_guest_μB": 0.0, "highest_filled_orbital": {"eV": 0.05, "percent_on_the_guest": 0}, "lowest_empty_orbital": {"eV": 1.37, "percent_on_the_guest": 1}}, "+1": {"is_settled": false, "nearest_atoms_Å": {"O": [2.45, 2.52, 2.58, 2.73, 2.82, 2.84, 2.93, 2.94, 3.01], "Ta": [2.97]}, "guest_off_its_site_Å": 1.26, "largest_move_of_a_host_atom_Å": 2.99, "the_cell's_moment_μB": 1, "moment_on_the_guest_μB": 0.0, "highest_filled_orbital": {"eV": 0.05, "percent_on_the_guest": 0}, "lowest_empty_orbital": {"eV": 1.68, "percent_on_the_guest": 0}}, "-1": {"is_settled": false, "nearest_atoms_Å": {"O": [2.45, 2.5, 2.59, 2.62, 2.66, 2.87, 2.91, 2.97, 2.99]}, "guest_off_its_site_Å": 0.99, "largest_move_of_a_host_atom_Å": 3.22, "the_cell's_moment_μB": 1, "moment_on_the_guest_μB": 0.0, "highest_filled_orbital": {"eV": 0.15, "percent_on_the_guest": 0}, "lowest_empty_orbital": {"eV": 1.78, "percent_on_the_guest": 1}}, "-4": {"is_settled": false, "nearest_atoms_Å": {"O": [2.31, 2.33, 2.33, 2.33, 2.49, 2.49]}, "guest_off_its_site_Å": 0.11, "largest_move_of_a_host_atom_Å": 0.64, "the_cell's_moment_μB": 0, "highest_filled_orbital": {"eV": 0.16, "percent_on_the_guest": 2}, "lowest_empty_orbital": {"eV": 3.72, "percent_on_the_guest": 0}}}}, "HSE06": {"moments_and_shares": "Hirshfeld's and Voronoi's, in our DFT code", "nearest_atoms_of_the_replaced_atom_Å": {"O": [1.83, 1.91, 1.98, 1.99, 2.12, 2.15]}, "by_charge": {"+4": {"is_settled": false, "nearest_atoms_Å": {"O": [2.5, 2.52, 2.6, 2.64, 2.65, 2.75, 2.8, 2.95]}, "guest_off_its_site_Å": 1.0, "largest_move_of_a_host_atom_Å": 1.98, "the_cell's_moment_μB": 2, "moment_on_the_guest_μB": 0.01, "highest_filled_orbital": {"eV": 0.06, "percent_on_the_guest": 0}, "lowest_empty_orbital": {"eV": 3.03, "percent_on_the_guest": 1}}, "+1": {"is_settled": false, "nearest_atoms_Å": {"O": [2.47, 2.5, 2.61, 2.73, 2.85, 2.86, 2.95, 2.96, 3.04], "Ta": [3.0]}, "guest_off_its_site_Å": 1.25, "largest_move_of_a_host_atom_Å": 3.0, "the_cell's_moment_μB": 1, "moment_on_the_guest_μB": 0.0, "highest_filled_orbital": {"eV": -0.01, "percent_on_the_guest": 0}, "lowest_empty_orbital": {"eV": 3.27, "percent_on_the_guest": 0}}, "-1": {"is_settled": false, "nearest_atoms_Å": {"O": [2.43, 2.49, 2.59, 2.66, 2.66, 2.9, 2.91, 2.97, 3.03]}, "guest_off_its_site_Å": 0.94, "largest_move_of_a_host_atom_Å": 3.26, "the_cell's_moment_μB": 1, "moment_on_the_guest_μB": 0.01, "highest_filled_orbital": {"eV": 0.15, "percent_on_the_guest": 0}, "lowest_empty_orbital": {"eV": 3.42, "percent_on_the_guest": 1}}, "-4": {"is_settled": false, "nearest_atoms_Å": {"O": [2.3, 2.33, 2.33, 2.34, 2.48, 2.51]}, "guest_off_its_site_Å": 0.11, "largest_move_of_a_host_atom_Å": 0.63, "the_cell's_moment_μB": 0, "highest_filled_orbital": {"eV": 0.16, "percent_on_the_guest": 1}, "lowest_empty_orbital": {"eV": 4.87, "percent_on_the_guest": 0}}}}, "DD-RSH-CAM": {"moments_and_shares": "Hirshfeld's and Voronoi's, in our DFT code", "nearest_atoms_of_the_replaced_atom_Å": {"O": [1.82, 1.9, 1.98, 1.99, 2.12, 2.14]}, "by_charge": {"+4": {"is_settled": false, "nearest_atoms_Å": {"O": [2.5, 2.52, 2.6, 2.65, 2.65, 2.73, 2.83, 2.96]}, "guest_off_its_site_Å": 1.0, "largest_move_of_a_host_atom_Å": 2.0, "the_cell's_moment_μB": 2, "moment_on_the_guest_μB": 0.01, "highest_filled_orbital": {"eV": 0.04, "percent_on_the_guest": 0}, "lowest_empty_orbital": {"eV": 4.5, "percent_on_the_guest": 1}}, "+1": {"is_settled": false, "nearest_atoms_Å": {"O": [2.46, 2.48, 2.6, 2.76, 2.85, 2.86, 2.96, 2.97, 3.06], "Ta": [3.03]}, "guest_off_its_site_Å": 1.21, "largest_move_of_a_host_atom_Å": 3.02, "the_cell's_moment_μB": 1, "moment_on_the_guest_μB": 0.0, "highest_filled_orbital": {"eV": -0.02, "percent_on_the_guest": 0}, "lowest_empty_orbital": {"eV": 4.66, "percent_on_the_guest": 0}}, "-1": {"is_settled": false, "nearest_atoms_Å": {"O": [2.42, 2.48, 2.57, 2.64, 2.67, 2.91, 2.95, 2.99]}, "guest_off_its_site_Å": 0.88, "largest_move_of_a_host_atom_Å": 3.28, "the_cell's_moment_μB": 1, "moment_on_the_guest_μB": 0.0, "highest_filled_orbital": {"eV": 0.12, "percent_on_the_guest": 0}, "lowest_empty_orbital": {"eV": 4.84, "percent_on_the_guest": 1}}, "-4": {"is_settled": false, "nearest_atoms_Å": {"O": [2.3, 2.33, 2.34, 2.34, 2.48, 2.53]}, "guest_off_its_site_Å": 0.11, "largest_move_of_a_host_atom_Å": 0.62, "the_cell's_moment_μB": 0, "highest_filled_orbital": {"eV": 0.1, "percent_on_the_guest": 1}, "lowest_empty_orbital": {"eV": 5.75, "percent_on_the_guest": 0}}}}}, "structure": {"host": {"relaxed_in": "r²SCAN", "relaxed_by": "our DFT code", "cell": {"a": 12.823, "b": 4.867, "c": 5.535, "beta": 103.8}, "sites": [["Ta", "8f", 0.1403, 0.2463, 0.2657], ["O", "4e", 0, 0.1033, 0.25], ["O", "8f", 0.1103, 0.4453, 0.9752], ["O", "8f", 0.2049, 0.0705, 0.6276]], "starting_structure": "a calculated one from the Open Quantum Materials Database"}, "defect_in_r²SCAN": {"supercell_vectors_Å": [[6.411, -7.301, 0.028], [-7.755, -2.434, 5.341], [-5.068, -7.301, -5.397]], "the_16_nearest_atoms_from_the_guest_by_charge_Å": {"+4, not settled": [["O", -1.5, 0.27, 1.99], ["O", 0.75, -2.39, 0.23], ["O", 1.74, 0.88, 1.69], ["O", -0.77, 0.57, -2.44], ["O", -1.04, 1.42, 1.96], ["O", 2.06, 1.46, -1.15], ["O", -1.27, -1.82, -1.69], ["O", 1.39, -0.96, -2.44], ["O", -2.9, 1.22, -0.34], ["Ta", 0.46, -2.65, -1.76], ["O", 0.75, 3.16, 0.22], ["O", 3.1, -0.96, -0.29], ["O", 0.13, -0.99, 3.13], ["Ta", 0.64, 2.79, -1.69], ["O", 0.23, 1.42, -3.21], ["Ta", 2.73, 2.27, 0.86]], "+1, not settled": [["O", -1.74, -0.91, 1.47], ["O", 1.2, -2.19, 0.33], ["O", -0.75, 1.01, 2.26], ["O", -0.99, -2.06, -1.5], ["O", 2.01, 0.56, 1.9], ["O", 2.45, 1.15, -0.89], ["O", -1.4, -0.13, 2.57], ["O", -2.75, 1.04, -0.1], ["Ta", 0.94, 2.36, -1.54], ["O", 1.02, 2.8, 0.44], ["O", 1.75, -1.24, -2.22], ["O", -0.94, 2.62, -1.48], ["O", 0.73, 1.11, -2.93], ["Ta", 0.81, -2.84, -1.48], ["O", -2.09, 0.49, -2.75], ["O", 0.47, -1.33, 3.37]], "-1, not settled": [["O", -0.72, 1.24, 1.99], ["O", 1.18, -2.2, 0.02], ["O", -1.79, -0.96, 1.61], ["O", -1.95, -1.69, 0.48], ["O", 2.06, 0.54, 1.59], ["O", -2.69, 0.93, -0.4], ["O", 2.43, 1.1, -1.17], ["O", 1.01, 2.79, 0.13], ["O", -1.02, -2.08, -1.89], ["Ta", 0.91, 2.27, -1.86], ["O", -0.97, 2.57, -1.77], ["O", 1.74, -1.28, -2.5], ["O", 0.44, -1.3, 3.05], ["Ta", 0.73, -2.84, -1.78], ["O", 0.73, 1.03, -3.23], ["Ta", 2.94, 2.0, 0.77]], "-4, not settled": [["O", -0.2, 1.0, -2.07], ["O", -2.07, -1.07, -0.06], ["O", -0.76, 1.86, 1.18], ["O", 1.29, -1.77, -0.82], ["O", 0.45, -0.85, 2.29], ["O", 2.13, 1.01, 0.82], ["O", -0.99, -1.67, -2.69], ["O", -2.77, 1.52, -1.2], ["Ta", 2.19, 0.07, 2.59], ["Ta", -3.46, -0.02, -0.13], ["O", -0.55, -3.29, 1.16], ["O", 1.07, 3.3, -0.68], ["O", 2.91, -1.45, 1.48], ["Ta", 0.78, -2.39, -2.58], ["O", 2.55, 1.59, -1.99], ["Ta", 0.65, 2.42, -2.6]]}}}, "notes": {"on all the methods": ["Charges from +4 to −4 were calculated, in a supercell of 70 atoms whose images lie 9.7 Å apart. There, at one mean-value k-point, away from Γ, VASP relaxed 195 defect structures with PBEsol, and then, with r²SCAN, the best at each charge that the defect held. A relaxation stops, often at its first step in the second functional, once it is predicted to gain under 4 meV more in the first or 8 meV in the second (16 after its first step), and that gain is counted. One that runs out of steps may have up to 50 meV left. The size correction (after Kumagai and Oba) uses a static permittivity of 20 to 47 by axis. Of the structures in PBEsol, 76 began from random distortions, at charges of +4, +2, +1, 0, −1, −2 and −4, and 22 of these came to no usable end. Where PBEsol left other forms near the best there, the lowest few were relaxed in r²SCAN too. Last, five in PBEsol began from the best structure of a nearby charge. That stage found no clearly lower state that is counted.", "With r²SCAN, VASP also ran the states that are stable or nearly so in a larger supercell, of 168 atoms whose images lie 12.8 Å apart, but not every run there finished and came to rest. So they all keep the first cell's energies.", "Only the nearest neighbours are listed, so longer bonds may be left out.", "Every value leaves out spin–orbit coupling, which in r²SCAN narrows the host's gap by 0.03 eV (1%).", "The host was relaxed with its symmetry kept. On a coarser k-mesh that both codes took, VASP's gap with the supercell's PAW files differs from our DFT code's in HSE06 by −0.093 eV (−2.0%), and in DD-RSH-CAM by −0.162 eV (−2.9%). The conduction-band bottom is set by our DFT code's gap, so depths below it from VASP's cells would change by as much against VASP's own.", "DD-RSH-CAM's share of exact exchange comes from the electronic permittivity in r²SCAN, and wasn't made self-consistent. Fitted to the screening in the random-phase approximation on r²SCAN's bands, its inverse range is 1.43 Å⁻¹.", "The search can still miss a lower structure. In 91 settled defects of a random sample, twelve further random starting structures at each charge that they held lowered the least energy at some Fermi level by over 0.1 eV in 11, in r²SCAN's first supercell. The median of those falls was 0.4 eV (17% of the gap), and the largest 1.9 eV. Counting unstable charges too, 27 of 424 states fell by over 0.1 eV. This record's values include no such further random structures.", "To scale any error here, 0.1 eV is 2.1% of this crystal's gap in HSE06. The tests and other runs of ours that the methods' notes cite mostly used earlier builds of the programs."], "on r²SCAN": ["Aligned by the mean electrostatic potential, HSE06's valence-band top lies 0.72 eV below r²SCAN's, and its conduction-band bottom 0.39 eV above r²SCAN's, whose gap is 3.63 eV with the supercell's settings. Unless it is said below, a deep level stays put while those edges move, so its depth changes by that edge's shift.", "The level (+1/−1) takes more than one electron at once (negative U), and there the charge 0 lies 0.16 eV higher.", "At a charge of −4, it has 6 O at 2.31 to 2.49 Å, where Ta had 6 O at 1.84 to 2.15 Å. At a charge of −1, with one unpaired electron and 84% of the atoms' spin on two O, it has 8 O at 2.45 to 2.97 Å, where Ta had 6 O at 1.84 to 2.15 Å (of which 1 O is now 3.35 Å away), and lies 1.0 Å off the site, and one O atom has moved 3.2 Å off its site, and two O have formed a bond of 1.35 Å. At a charge of +1, with one unpaired electron and 77% of the atoms' spin on two O, it has 8 O at 2.45 to 2.94 Å and 1 Ta at 2.97 Å, where Ta had 6 O at 1.84 to 2.15 Å (of which 1 O is now 3.66 Å away), and lies 1.3 Å off the site, and one O atom has moved 3.0 Å off its site, and two O have formed a bond of 1.36 Å. At a charge of +4, with two unpaired electrons and 88% of the atoms' spin on two O, it has 8 O at 2.51 to 2.97 Å, where Ta had 6 O at 1.84 to 2.15 Å (of which 1 O is now 3.28 Å away), and lies 1.0 Å off the site, and 2 O atoms have moved 1.6 to 1.9 Å off their sites, and two O have formed a bond of 1.23 Å.", "The following capture's numbers are only for information, and aren't settled, since the energy of one of its two charges isn't. At a charge of −1 the defect can capture an electron from the conduction-band bottom, which frees 2.38 eV. The atoms then move, by 2.8 amu^½ Å in mass-weighted distance, and give 1.21 eV to phonons, so the emission peaks at 1.17 eV. Of that relaxation, 0.33 eV is the correction for the cell's size, mostly for the ions' polarisation beyond it. The motion and its forces are only those within the cell. By the forces that set off that motion, the phonons' mean energy is 70 meV, and so the Huang–Rhys factor is 17. That makes the band 0.68 eV wide at half its height in the cold, and 0.73 eV at 300 K. The two states' parabolas cross 0.28 eV up, which is the classical barrier to capture without light. Any error in HSE06's gap passes into these energies. This capture is at the level (−1/−2), 2.36 eV above the valence-band top and 2.38 eV below the conduction-band bottom. That isn't among the levels above, since the state at a charge of −2 misses being stable by 0.13 eV where it comes nearest. In that state, it has 6 O at 2.43 to 2.87 Å, where Ta had 6 O at 1.84 to 2.15 Å (of which 1 O is now 3.32 Å away), and lies 1.0 Å off the site, and one O atom has moved 3.2 Å off its site, and two O have formed a bond of 1.50 Å.", "At a charge of +4 at least one starting structure didn't settle, or moved atoms too far out for this cell, and is left out. The spin isn't settled, since with no unpaired electrons the charge of +4 lies only about 0.09 eV higher than with two.", "The closed shell at a charge of +2 came out unstable beside a stable open one, from whose structure it may not have been started. So a lower form or spin of it may have been missed, and its energy and levels aren't settled. The closed shell at a charge of −2 came out unstable beside a stable open one, from whose structure it may not have been started. So a lower form or spin of it may have been missed, and its energy and levels aren't settled. That charge may be the lowest in mid-gap, so the energy there isn't settled.", "These numbers aren't settled, and are only for information. The charges that came out stable are +4, +1, −1 and −4. With the Fermi level at the valence-band top, the formation energy came out at 4.63 eV at a charge of +2 and 10.91 eV at −2. Counted from the valence-band top, the runs put the level (+4/+1) at 0.91 eV and the level (−1/−4) at 2.22 eV. In mid-gap the formation energy came out at 5.74 eV.", "O₂ is taken as no richer than at 1000 K and 1 bar, and all else is at 0 K. With the Fermi level less than 0.93 eV below the conduction-band bottom its energy is below zero, so it would form until it had pushed the Fermi level back.", "The supercell's shape and volume were held, and the strain around this K reaches its images, so the formation energies may be too high or too low.", "Its structure at a charge of +2 isn't described here, and may differ by bonds that are broken or made. In such a compound of Ta, HSE06's gap may be too wide as well as too narrow, and the levels' depths err with it. The edges' error also passes into the formation energies of charged states, and of those with a shallow or localised carrier.", "At a charge of +4, some of the holes are in a bond between the host's own O atoms. In r²SCAN the lowest such bond that we found in the perfect crystal, calculated likewise, has its own level (+2/0) 0.56 eV above the valence-band top. The perfect crystal wasn't tried with several such bonds, which may attract each other, so a level at which a second one forms may still be the host's.", "The chemical potentials rest on energies at 0 K in r²SCAN, by our DFT code, of the elements, the host and any competing phases, each relaxed within its symmetry and searched for lower magnetic states in small cells. Those phases were picked from lists of known and predicted crystals by earlier calculations and learned potentials' estimates, so one may have been missed. Unmeasured cells that seem to be only the host with a little of the guest weren't counted.", "Between the charges +4 and +1 this K's Bader charge changes by only 0.01 e, so the carriers that make that difference probably lie mostly on the host's atoms.", "Between the charges +1 and −1 this K's Bader charge changes by only 0.01 e, so the carriers that make that difference probably lie mostly on the host's atoms.", "Between the charges −1 and −4 this K's Bader charge changes by only 0.03 e, so the carriers that make that difference probably lie mostly on the host's atoms."], "on HSE06": ["Our DFT code then relaxed the perfect cell and ten of the defect's structures in HSE06, on the same lattice. The perfect cell's atoms moved by up to 0.04 Å, which gained 0.10 eV, and the defect's structures were given the same moves beforehand. The valence-band top and the gap of 4.75 eV are HSE06's by our DFT code for the crystal's own cell, whose atoms were relaxed likewise, but on a k-mesh and with its symmetry kept. That widened the gap by 0.01 eV.", "The study in r²SCAN has these doubts. The closed shell at a charge of +2 came out unstable beside a stable open one, from whose structure it may not have been started. So a lower form or spin of it may have been missed, and its energy and levels aren't settled. The closed shell at a charge of −2 came out unstable beside a stable open one, from whose structure it may not have been started. So a lower form or spin of it may have been missed, and its energy and levels aren't settled. That charge may be the lowest in mid-gap, so the energy there isn't settled. The hybrid started only from its structures, so a level beside a charge of +2 and −2 isn't settled here either.", "At each structure's end our DFT code searched for a lower electronic state, with the net spin free. The atoms were held in that search, so it can miss a state that is lower only once they have moved. For the states that count it found none more than 0.03 eV lower.", "As the Fermi level rises through the gap, the defect's charge seems to go from +4 to +1, then −1, then −4. (+4/+1) isn't settled, and came out 1.05 eV above the valence-band top and 3.70 eV below the conduction-band bottom. It takes more than one electron at once (negative U), and there the charge +3 lies 0.61 eV higher and +2 lies 0.55 eV higher. (+1/−1) lies 1.67 eV above the valence-band top and 3.08 eV below the conduction-band bottom. It takes more than one electron at once (negative U), and there the charge 0 lies 0.19 eV higher. (−1/−4) isn't settled, and came out 2.34 eV above the valence-band top and 2.41 eV below the conduction-band bottom. It takes more than one electron at once (negative U), and there the charge −2 lies 0.12 eV higher and −3 lies 0.71 eV higher.", "Counting from the valence-band top, the study from r²SCAN's energies, in HSE06's gap of 4.74 eV on r²SCAN's structure, has (+4/+1) at 0.91 eV; (+1/−1) at 1.56 eV; (−1/−4) at 2.22 eV. Not all of that study's levels are settled.", "At a charge of −4, it has 6 O at 2.30 to 2.51 Å, where Ta had 6 O at 1.83 to 2.15 Å. At a charge of −1, with one unpaired electron and 92% of the atoms' spin on two O, it has 7 O at 2.43 to 2.91 Å, where Ta had 6 O at 1.83 to 2.15 Å (of which 1 O is now 3.31 Å away), and lies 0.9 Å off the site, and one O atom has moved 3.3 Å off its site, and two O have formed a bond of 1.30 Å. At a charge of +1, with one unpaired electron and 82% of the atoms' spin on two O, it has 8 O at 2.47 to 2.96 Å and 1 Ta at 3.00 Å, where Ta had 6 O at 1.83 to 2.15 Å (of which 1 O is now 3.65 Å away), and lies 1.3 Å off the site, and one O atom has moved 3.0 Å off its site, and two O have formed a bond of 1.30 Å. At a charge of +4, with two unpaired electrons and 91% of the atoms' spin on two O, it has 8 O at 2.50 to 2.95 Å, where Ta had 6 O at 1.83 to 2.15 Å (of which 1 O is now 3.30 Å away), and lies 1.0 Å off the site, and 2 O atoms have moved 1.6 to 2.0 Å off their sites, and two O have formed a bond of 1.19 Å.", "The defect's own relaxation in HSE06 gained 0.16 eV at +4, 0.14 eV at +3, 0.18 eV at +2, 0.10 eV at +1, 0.13 eV at 0, 0.10 eV at −1, 0.10 eV at −2, 0.02 eV at −3 and 0.02 eV at −4.", "The following capture's numbers are only for information, and aren't settled, since one of its two states isn't counted as stable. At a charge of −2 the defect can capture a hole from the valence-band top, which frees 2.46 eV. The atoms then move, by 2.9 amu^½ Å in mass-weighted distance, and give 1.41 eV to phonons, so the emission peaks at 1.06 eV. Of that relaxation, 0.33 eV is the correction for the cell's size, mostly for the ions' polarisation beyond it. The motion and its forces are only those within the cell. By the forces that set off that motion, the phonons' mean energy is 70 meV, and so the Huang–Rhys factor is 20. That makes the band 0.74 eV wide at half its height in the cold, and 0.79 eV at 300 K. The two states' parabolas cross 0.20 eV up, which is the classical barrier to capture without light. Any error in HSE06's gap passes into these energies. This capture is at the level (−1/−2), 2.46 eV above the valence-band top and 2.29 eV below the conduction-band bottom. That isn't among the levels above, since the state at a charge of −2 misses being stable by 0.12 eV where it comes nearest. In that state, it has 6 O at 2.43 to 2.90 Å, where Ta had 6 O at 1.83 to 2.15 Å (of which 1 O is now 3.27 Å away), and lies 0.9 Å off the site, and one O atom has moved 3.2 Å off its site, and two O have formed a bond of 1.43 Å.", "At a charge of +4 at least one starting structure didn't settle, or moved atoms too far out for this cell, and is left out.", "In such a compound of Ta, HSE06's gap may be too wide as well as too narrow, and the levels' depths err with it.", "The search can miss holes that are trapped on separate anions, and the hybrid was given a further start for them only where its notes say so, on one choice of atoms. So a state with several holes may lie lower than any here, by some tenths of an eV or more, which would move or add levels on the valence band's side.", "At a charge of +4, some of the holes are in a bond between the host's own O atoms. In HSE06 the lowest such bond that we found in the perfect crystal, calculated likewise, has its own level (+2/0) 0.67 eV above the valence-band top. The perfect crystal wasn't tried with several such bonds, which may attract each other, so a level at which a second one forms may still be the host's."], "on DD-RSH-CAM": ["Our DFT code then relaxed the perfect cell and ten of the defect's structures in DD-RSH-CAM, on the same lattice. The perfect cell's atoms moved by up to 0.07 Å, which gained 0.39 eV, and the defect's structures were given the same moves beforehand. The valence-band top and the gap of 5.64 eV are DD-RSH-CAM's by our DFT code for the crystal's own cell, whose atoms were relaxed likewise, but on a k-mesh and with its symmetry kept. That widened the gap by 0.02 eV. DD-RSH-CAM's share of exact exchange falls from 100% at short range to 19% at long range, which is the inverse of the crystal's electronic permittivity, and is half way between at 0.3 Å. Where a band edge is made of d levels whose shell isn't full, DD-RSH-CAM's gap can be far too wide: by 1 to 3 eV in the monoxides from MnO to NiO (Liu et al., 2020, J. Phys.: Condens. Matter 32, 015502). In our tests it is 0.7 eV too wide in TiO₂, whose shell is empty, and in LiCoO₂, whose cobalt has no moment, it is 6.5 eV where HSE06 gives 4.2.", "The study in r²SCAN has these doubts. The closed shell at a charge of +2 came out unstable beside a stable open one, from whose structure it may not have been started. So a lower form or spin of it may have been missed, and its energy and levels aren't settled. The closed shell at a charge of −2 came out unstable beside a stable open one, from whose structure it may not have been started. So a lower form or spin of it may have been missed, and its energy and levels aren't settled. That charge may be the lowest in mid-gap, so the energy there isn't settled. The hybrid started only from its structures, so a level beside a charge of +2 and −2 isn't settled here either.", "At each structure's end our DFT code searched for a lower electronic state, with the net spin free. The atoms were held in that search, so it can miss a state that is lower only once they have moved. At a charge of +2 the state that counts is that search's, with opposed moments and no net spin, and lies 0.08 eV below the state with no net spin from which the search began, which is part of its gain on relaxing.", "As the Fermi level rises through the gap, the defect's charge seems to go from +4 to +1, then −1, then −4. (+4/+1) isn't settled, and came out 1.75 eV above the valence-band top and 3.89 eV below the conduction-band bottom. It takes more than one electron at once (negative U), and there the charge +3 lies 0.66 eV higher and +2 lies 0.94 eV higher. (+1/−1) lies 2.31 eV above the valence-band top and 3.33 eV below the conduction-band bottom. It takes more than one electron at once, but there the charge 0 lies 0.06 eV higher, so near that a negative U isn't shown. (−1/−4) isn't settled, and came out 3.01 eV above the valence-band top and 2.63 eV below the conduction-band bottom. It takes more than one electron at once (negative U), and there the charge −2 lies 0.20 eV higher and −3 lies 0.57 eV higher.", "Counting from the valence-band top, the study from r²SCAN's energies, in HSE06's gap of 4.7 eV, has (+4/+1) at 0.91 eV; (+1/−1) at 1.56 eV; (−1/−4) at 2.22 eV. That puts (+4/+1) 3.83 eV, (+1/−1) 3.18 eV and (−1/−4) 2.52 eV below HSE06's conduction-band bottom. Not all of that study's levels are settled.", "At a charge of −4, it has 6 O at 2.30 to 2.53 Å, where Ta had 6 O at 1.82 to 2.14 Å. At a charge of −1, with one unpaired electron and 93% of the atoms' spin on two O, it has 7 O at 2.42 to 2.95 Å, where Ta had 6 O at 1.82 to 2.14 Å (of which 1 O is now 3.26 Å away), and lies 0.9 Å off the site, and one O atom has moved 3.3 Å off its site, and two O have formed a bond of 1.28 Å. At a charge of +1, with one unpaired electron and 87% of the atoms' spin on two O, it has 8 O at 2.46 to 2.97 Å, where Ta had 6 O at 1.82 to 2.14 Å (of which 1 O is now 3.61 Å away), and lies 1.2 Å off the site, and one O atom has moved 3.0 Å off its site, and two O have formed a bond of 1.27 Å. At a charge of +4, with two unpaired electrons and 93% of the atoms' spin on two O, it has 8 O at 2.50 to 2.96 Å, where Ta had 6 O at 1.82 to 2.14 Å (of which 1 O is now 3.30 Å away), and lies 1.0 Å off the site, and 2 O atoms have moved 1.6 to 2.0 Å off their sites, and two O have formed a bond of 1.17 Å.", "The defect's own relaxation in DD-RSH-CAM gained 0.42 eV at +4, 0.41 eV at +3, 0.46 eV at +2, 0.19 eV at +1, 0.24 eV at 0, 0.21 eV at −1, 0.19 eV at −2, 0.12 eV at −3 and 0.06 eV at −4.", "The following capture's numbers are only for information, and aren't settled, since one of its two states isn't counted as stable. At a charge of −2 the defect can capture a hole from the valence-band top, which frees 3.20 eV. The atoms then move, by 2.9 amu^½ Å in mass-weighted distance, and give 1.58 eV to phonons, so the emission peaks at 1.62 eV. Of that relaxation, 0.34 eV is the correction for the cell's size, mostly for the ions' polarisation beyond it. The motion and its forces are only those within the cell. By the forces that set off that motion, the phonons' mean energy is 78 meV, and so the Huang–Rhys factor is 20. That makes the band 0.83 eV wide at half its height in the cold, and 0.87 eV at 300 K. The two states' parabolas cross 0.42 eV up, which is the classical barrier to capture without light. Any error in DD-RSH-CAM's gap passes into these energies. This capture is at the level (−1/−2), 3.20 eV above the valence-band top and 2.44 eV below the conduction-band bottom. That isn't among the levels above, since the state at a charge of −2 misses being stable by 0.20 eV where it comes nearest. In that state, it has 6 O at 2.42 to 2.93 Å, where Ta had 6 O at 1.82 to 2.14 Å (of which 1 O is now 3.22 Å away), and lies 0.9 Å off the site, and one O atom has moved 3.3 Å off its site, and two O have formed a bond of 1.42 Å.", "At a charge of +4 at least one starting structure didn't settle, or moved atoms too far out for this cell, and is left out.", "The search can miss holes that are trapped on separate anions, and the hybrid was given a further start for them only where its notes say so, on one choice of atoms. So a state with several holes may lie lower than any here, by some tenths of an eV or more, which would move or add levels on the valence band's side.", "At a charge of +4, some of the holes are in a bond between the host's own O atoms. In DD-RSH-CAM the lowest such bond that we found in the perfect crystal, calculated likewise, has its own level (+2/0) 1.27 eV above the valence-band top. The perfect crystal wasn't tried with several such bonds, which may attract each other, so a level at which a second one forms may still be the host's."]}, "run_times": ["HSE06 single point, with a search for lower states, in our DFT code, 2 runs (70 atoms): 444 to 937 s each on 8 vCPUs (AMD EPYC, Intel Xeon).", "HSE06 relaxation, with a search for lower states, in our DFT code (70 atoms): 16 s on one H200.", "HSE06 band edges of the host in our DFT code (14 atoms): 24 s on 16 vCPUs (AMD EPYC).", "HSE06 relaxation of the host's own cell in our DFT code (14 atoms): 191 s on 8 vCPUs (Intel Xeon).", "HSE06 band edges of the host in our DFT code (14 atoms): 157 s on 8 vCPUs (Intel Xeon).", "HSE06 relaxation, with a search for lower states, in our DFT code, 10 runs (70 atoms): 751 to 3,732 s each on 8 vCPUs (AMD EPYC, Intel Xeon).", "DD-RSH-CAM single point, with a search for lower states, in our DFT code, 2 runs (70 atoms): 620 to 3,335 s each on 8 vCPUs (AMD EPYC, Intel Xeon).", "DD-RSH-CAM relaxation, with a search for lower states, in our DFT code, 11 runs (70 atoms): 625 to 4,974 s each on 8 vCPUs (AMD EPYC, Intel Xeon).", "DD-RSH-CAM band edges of the host in our DFT code (14 atoms): 86 s on 16 vCPUs (AMD EPYC).", "DD-RSH-CAM relaxation of the host's own cell in our DFT code (14 atoms): 487 s on 8 vCPUs (Intel Xeon).", "DD-RSH-CAM band edges of the host in our DFT code (14 atoms): 159 s on 8 vCPUs (AMD EPYC).", "HSE06 single point of a reference in our DFT code, 2 runs (1 atoms): 16 to 27 s each on 8 vCPUs (AMD EPYC).", "r²SCAN single point, with a search for lower states, in our DFT code, 5 runs (70 atoms): 41 to 862 s each on 8 vCPUs (AMD EPYC, Intel Xeon).", "r²SCAN single point of a reference in our DFT code, 2 runs (1 atoms): 4 s each on 8 vCPUs (AMD EPYC)."]}